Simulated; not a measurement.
{"formula": "Sr2Pd3Sb2", "space_group": "C2/m", "property": "Bader charges", "method": {"name": "r²SCAN, with Bader's analysis of the density", "program": "our DFT code", "known_error": "In our tests on over 100 crystals, our DFT code's and VASP's mean charges of an element differed by 0.01 e in the median, and by about 0.3 e at most, in perchlorates, where our DFT code's match a calculation with all the electrons."}, "notes": ["Sites are numbered by element in the order of the structure's list, and are given only where an element's atoms differ by 0.05 e or more.", "A Bader charge is not an oxidation state: in a salt it's usually smaller, and in an alloy it also counts how the atoms share the space.", "Our own script averages the atoms' charges, and gives any maximum of the density on a bond between two like atoms of a non-metal or metalloid to those atoms.", "Electrons between the atoms, as in an electride, count as an atom's unless the density has a maximum there.", "The values leave out spin–orbit coupling."], "structure": {"cell": {"a": 11.479, "b": 4.446, "c": 7.226, "beta": 113.84}, "sites": [["Sr", "4i", 0.3666, 0, 0.2473], ["Pd", "2a", 0, 0, 0], ["Pd", "4i", 0.1349, 0, 0.4262], ["Sb", "4i", 0.3542, 0, 0.7725]], "relaxed_in": "r²SCAN", "starting_structure": "a calculated one from the Alexandria database"}, "values": {"mean_charges_e": {"Sr": 1.38, "Pd": -0.64, "Sb": -0.42}, "charges_of_unlike_sites_e": {"Pd1": -0.52, "Pd2": -0.7}, "mean_basin_volumes_Å3": {"Sr": 19.6, "Pd": 24.1, "Sb": 28.6}}, "ground_state": {"method": "r²SCAN", "program": "our DFT code", "energy_above_hull_meV_per_atom": 121, "magnetic_order": "none"}, "run_times": {"this_property": ["Our DFT code, r²SCAN single point with Bader charges (7 atoms, 525 k-points): 14 s on 16 vCPUs (Intel Xeon)."]}}